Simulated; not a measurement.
{"formula": "Y3TaO7", "space_group": "C222_1", "property": "large polarons", "method": {"name": "r²SCAN, by Fröhlich's model and Feynman's solution of it, from the band masses, the Born charges and the vibrations at Γ", "program": "dft", "known_error": "In our tests on six simple semiconductors and halides, the electrons' coupling lay within 20% of the value that follows from measurements in five (listed by Devreese, arXiv:cond-mat/0004497) and was half of it in CuCl (whose measured phonon we took from memory), and holes, edges of d or f bands and compounds of Pb, Bi or Po weren't tested."}, "notes": ["Spin–orbit coupling is left out. Where an edge is made of the levels of Ta, other than s levels, it can change that carrier's mass severalfold, and the other values change with the mass.", "Masses are in electron masses, at the polar phonons' energy from each band edge, and α is the Fröhlich coupling. The model leaves out short-range forces, which can trap a carrier whatever its α.", "Here k is in the reciprocal vectors of the cell that is given.", "The remaining notes are on the crystal's structure and ground state.", "In a wide-gap oxide of Ti, V, Nb, Ta, Mo or W, the gap in r²SCAN is typically 0 to 15% below the measured edge of absorption, by our tests."], "values": {"electron_frohlich_coupling": 3.29, "electron_polaron_binding_meV": 251, "electron_polaron_mass_m_e": 3.8, "hole_frohlich_coupling": 3.87, "hole_polaron_binding_meV": 298, "hole_polaron_mass_m_e": 5.3, "mean_longitudinal_polar_phonon_meV": 73}, "structure": {"cell": {"a": 7.506, "b": 10.491, "c": 7.431}, "sites": [["Y", "4a", -0.0327, 0, 0], ["Y", "8c", 0.2328, 0.2675, 0.2579], ["Ta", "4a", 0.4982, 0, 0], ["O", "4b", 0, 0.1396, 0.25], ["O", "4b", 0, 0.4331, 0.25], ["O", "4b", 0, 0.8711, 0.25], ["O", "8c", 0.1803, 0.3717, 0.5423], ["O", "8c", 0.2046, 0.3772, 0.9755]], "relaxed_in": "r²SCAN", "starting_structure": "a measured one from the Crystallography Open Database"}, "ground_state": {"method": "r²SCAN", "program": "dft", "energy_above_hull_meV_per_atom": 0, "magnetic_order": "none"}, "notes_on_the_results": {"notes": ["ε∞ is 4.19 and ε₀ is 22.7, and 1/ε∞ − 1/ε₀, as a mean over directions, is 0.195. The longitudinal polar modes that screen most lie between 54 and 92 meV.", "Electrons, at Γ: the conductivity mass is 1.6, and α uses ⟨√m⟩² = 1.5. Summed over the polar modes, α is 3.29, and with a mean phonon of 73 meV the length √(ħ/2mω) is 5.9 Å. The polaron is bound by 251 meV, and its mass is 3.8. With the band's anisotropy, the coupling adds to the polaron's mass, to first order, as α = 3.90 would in a round band. By direction and band, the masses run from about 0.71 to 4.0 or more, so one mass stands for them only roughly. So heavy a carrier, with so short a length, may really be a small polaron, which this model doesn't describe. The band is no ellipsoid, and by a rough estimate its warping could change the polaron's mass by a tenth to a fifth.", "Holes, at the zone-boundary point k = (0, 1, 0): the conductivity mass is 2.0, and α uses ⟨√m⟩² = 2.1. Summed over the polar modes, α is 3.87, and with a mean phonon of 73 meV the length √(ħ/2mω) is 5.0 Å. The polaron is bound by 298 meV, and its mass is 5.3. With the band's anisotropy, the coupling adds to the polaron's mass, to first order, as α = 4.26 would in a round band. So heavy a carrier, with so short a length, may really be a small polaron, which this model doesn't describe.", "Each band within 0.12 eV of an edge is calculated out to 0.4 Å⁻¹ from it, and interpolated smoothly between the calculated directions. The conductivity mass is from the carriers' mean squared speed in those bands, by Boltzmann's weights. Their kT is set to two fifths of the phonons' energy, so that a parabolic band's current would be carried at that energy.", "For the coupling and the range of masses, a band is taken as a parabola in each direction, which understates α and the polaron's mass where it flattens further out. Where it doesn't reach the phonons' energy, the parabola is fitted where it comes nearest to that, and is rough. In the coupling, a split-off band counts by its Boltzmann factor at 300 K, or is left out if it's over 0.04 eV away and flat in some direction. A polaron's mass is the conductivity mass times the factor that Feynman's whole solution gives for the ellipsoid that best fits its band."]}, "run_times": {"this_property": ["r²SCAN DFPT Γ-point phonons, permittivity and Born charges with their ground state (22 atoms, 36 k-points, 144-point k-mesh for the field's response in a reduced basis): 5.0 min on 16 vCPUs (AMD EPYC).", "r²SCAN single point with band energies, 2 runs (22 atoms, 36 k-points, bands at 56 k-points): 10 to 22 s each on 16 vCPUs (AMD EPYC).", "r²SCAN single point with band energies, 8 runs (22 atoms, 36 k-points): from 18 s (bands at 5 k-points) to 3.5 min (bands at 169 k-points) on 4 vCPUs, summing to 6.8 min.", "Together these used 1.9 vCPU-hours."]}}